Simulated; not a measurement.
{"formula": "Sr3AlSbO7", "space_group": "I4mm", "property": "electronic permittivity and Born charges", "method": {"name": "HSE06 perturbation theory, with the ions held, on the structure from r²SCAN", "program": "dft", "known_error": "In our tests of HSE06 on 19 crystals without moments, the electronic permittivity was typically 2% from the measured one, and at worst 35% too low."}, "notes": ["The indices and the reflectance, at normal incidence, hold well below the gap and above the vibrations, and the polarisability is by Clausius and Mossotti's relation. A single permittivity is a mean over directions, and the single index and the reflectance follow from the mean electronic permittivity. The principal indices are listed lowest first, and the birefringence is their spread.", "Tensors have x along a and y in the plane of a and b, and a Born tensor is that of the atom at its site's listed position, with a row for each direction of the field. An element's sites are numbered in the structure's order.", "The structure's stability wasn't tested in HSE06.", "The values leave out spin–orbit coupling.", "The remaining notes are on the crystal's structure and ground state.", "The gap in r²SCAN is typically 20 to 30% too narrow, by our tests."], "caution": "Some of these results are doubtful; see the notes after them.", "values": {"electronic_permittivity": 3.49, "refractive_index": 1.87, "principal_refractive_indices": [1.861, 1.861, 1.881], "birefringence": 0.019, "reflectance_below_the_gap": 0.092, "electronic_polarisability_Å3_per_formula_unit": 17.1, "electronic_permittivity_tensor": [[3.46, 0, 0], [0, 3.46, 0], [0, 0, 3.54]], "born_charges_e": [{"site": "Sr1", "mean": 2.49, "tensor": [[2.44, 0, 0], [0, 2.44, 0], [0, 0, 2.59]]}, {"site": "Sr2", "mean": 2.49, "tensor": [[2.54, 0, 0], [0, 2.54, 0], [0, 0, 2.4]]}, {"site": "Sr3", "mean": 2.47, "tensor": [[2.33, 0, 0], [0, 2.33, 0], [0, 0, 2.73]]}, {"site": "Al", "mean": 3.11, "tensor": [[3.11, 0, 0], [0, 3.11, 0], [0, 0, 3.12]]}, {"site": "Sb", "mean": 4.87, "tensor": [[5.28, 0, 0], [0, 5.28, 0], [0, 0, 4.06]]}, {"site": "O1", "mean": -2.27, "tensor": [[-1.98, 0, 0], [0, -1.98, 0], [0, 0, -2.85]]}, {"site": "O2", "mean": -2.0, "tensor": [[-1.73, 0, 0], [0, -1.73, 0], [0, 0, -2.55]]}, {"site": "O3", "mean": -2.12, "tensor": [[-1.95, 0, 0], [0, -1.95, 0], [0, 0, -2.47]]}, {"site": "O4", "mean": -2.24, "tensor": [[-2.59, 0, 0], [0, -2.17, 0], [0, 0, -1.97]]}, {"site": "O5", "mean": -2.28, "tensor": [[-3.69, 0, 0], [0, -1.58, 0], [0, 0, -1.55]]}]}, "structure": {"cell": {"a": 3.881, "c": 20.922}, "sites": [["Sr", "2a", 0, 0, 0], ["Sr", "2a", 0, 0, 0.1633], ["Sr", "2a", 0, 0, 0.3734], ["Al", "2a", 0, 0, 0.5749], ["Sb", "2a", 0, 0, 0.7774], ["O", "2a", 0, 0, 0.4859], ["O", "2a", 0, 0, 0.6859], ["O", "2a", 0, 0, 0.8732], ["O", "4b", 0, 0.5, 0.0837], ["O", "4b", 0, 0.5, 0.2829]], "relaxed_in": "r²SCAN", "starting_structure": "a calculated one, made by putting other elements into a structure from the Materials Project or the Crystallography Open Database and relaxing it with the learned potential PET-OMat"}, "ground_state": {"method": "r²SCAN", "program": "dft", "energy_above_hull_meV_per_atom": 50, "magnetic_order": "none"}, "notes_on_the_results": {"notes": ["Those differ slightly, which adds to the error of any difference between the runs, and can by itself fail a check.", "The field's k-mesh was a little too coarse. So HSE06's response is corrected by two thirds of the change that r²SCAN shows from that mesh to a converged one, since HSE06's electronic permittivity changed by about that share in our tests. Uncorrected, the mean electronic permittivity is 3.46."]}, "run_times": {"this_property": ["HSE06 single point (12 atoms, 25 k-points): 13 s on 16 vCPUs (Intel Xeon).", "HSE06 DFPT permittivity and Born charges with their ground state (12 atoms, 25 k-points): 2.5 min on 16 vCPUs (Intel Xeon).", "r²SCAN DFPT permittivity and Born charges with their ground state (12 atoms, 25 k-points): 64 s on 4 vCPUs (Intel Xeon).", "r²SCAN DFPT permittivity and Born charges with their ground state (12 atoms, 100 k-points, further k-points of its own for the field's response): 11 s on 16 vCPUs (AMD EPYC).", "Together these used 51 vCPU-minutes."]}}